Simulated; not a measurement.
{"formula": "Na2LiOCl", "space_group": "P4/mmm", "property": "refractive index and optical absorption", "method": {"name": "r²SCAN by independent particles, moved to HSE06's gap, without excitons, local fields, phonons or spin–orbit coupling", "program": "dft", "known_error": "In our tests on 54 crystals with direct gaps over 1.2 eV, it missed the refractive index measured below the gap by 3% on average, while Abbe numbers were about a quarter too high, and absorption near the edge was often only half the measured."}, "notes": ["The remaining notes are on the crystal's structure and ground state.", "The gap in r²SCAN is typically 20 to 30% too narrow, by our tests."], "structure": {"cell": {"a": 4.589, "c": 3.69}, "sites": [["Na", "2e", 0, 0.5, 0.5], ["Li", "1a", 0, 0, 0], ["O", "1b", 0, 0, 0.5], ["Cl", "1c", 0.5, 0.5, 0]], "relaxed_in": "r²SCAN", "starting_structure": "a calculated one from the Alexandria database"}, "values": {"refractive_index_at_long_wavelengths": 1.62, "electronic_permittivity": 2.63, "refractive_index_at_589_nm": 1.65, "refractive_index_at_589_nm_by_polarisation": {"across c": 1.66, "along c": 1.63}, "birefringence_at_long_wavelengths": 0.023, "birefringence_at_589_nm": 0.027, "abbe_number": 33, "onset_of_direct_absorption_at_1_per_μm_eV": 4.6, "onset_above_band_gap_eV": 0.04, "onset_of_direct_absorption_at_10_per_μm_eV": 5.53, "direct_absorption_at_589_nm_per_μm": 0, "efficiency_of_an_ideal_solar_cell_0.5_μm_thick_by_direct_absorption_percent": 0.0}, "ground_state": {"method": "r²SCAN", "program": "dft", "energy_above_hull_meV_per_atom": 53, "magnetic_order": "none"}, "notes_on_the_results": {"notes": ["Every transition is moved up by 0.84 eV, which makes the least direct gap 4.58 eV, as in HSE06. The band gap in HSE06 is 4.55 eV, and without phonons nothing is absorbed between the two.", "The transition across r²SCAN's least direct gap, at Γ, is allowed: its Kane energy 2|p|²/m is 3.31 eV, as a mean over polarisations (5.0 across c and 0.00 along c). That is summed over the 2 transitions within about 0.03 eV of the lowest.", "Some polarisation reaches 1 per μm at 4.59 eV, and at 5.20 eV all of them do, a spread of 0.61 eV. By axis, it is first reached at 4.59 eV across c and 5.20 eV along c.", "Up to 12 eV, the mean ε₂, smoothed by 0.1 eV, has peaks of 1.8 at 6.7 eV, 3.0 at 8.5 eV, 2.8 at 9.2 eV and 4.0 at 10.8 eV.", "The onsets share the error of HSE06's gap. In our tests on crystals other than halides to which it gave 4 to 6 eV, HSE06 missed 14 measured band gaps by 0.4 eV on average, nearly always too narrow, and 28 edges of absorption by as much, either way."]}, "run_times": {"this_property": ["HSE06 single point with band energies, 2 runs (5 atoms, 64 k-points, bands at 1 k-point): 5 to 6 s each on 16 vCPUs (Intel Xeon).", "r²SCAN single point with independent-particle optics (5 atoms, 200 k-points, 100-point k-mesh for the optics, 34 bands, k·p interpolation between the k-points): 26 s on 4 vCPUs (Intel Xeon).", "r²SCAN single point with independent-particle optics (5 atoms, 200 k-points, 1 k-point for the optics, 10 empty bands): 9 s on 4 vCPUs (Intel Xeon).", "Together these used 5.3 vCPU-minutes."]}}